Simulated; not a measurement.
{"formula": "Rb2K2IrO4", "space_group": "C2/m", "property": "Mössbauer parameters", "of": {"nucleus": "193Ir"}, "method": {"name": "r²SCAN", "program": "dft", "known_error": "These runs use the DFT code's usual PAW data, as the ground state did."}, "notes": ["The hyperfine field rests on the calculated magnetic order, leaves out its orbital and dipolar parts, which can be as large, and isn't given as a value. It has hardly been tested at this nucleus, and may be several times off.", "Spin–orbit coupling is left out, which can move the gradients at and beside Ir. In our tests it moved some heavy elements' by next to nothing, and Bi's in Bi₂Se₃ by over half.", "The gradients are those of the magnetic state, whose order, uneven filling of the orbitals or slight distortion can give a site a gradient or an asymmetry that the structure's symmetry forbids.", "The gradient at Ir depends on how its open d shell is filled, which spin–orbit coupling, left out here, can change. In our tests on four salts of Fe with nearly degenerate d orbitals, the splittings were mostly 1.6 to 3 times too large.", "The remaining notes are on the crystal's structure and ground state.", "With spin–orbit coupling a gap in r²SCAN is usually too narrow, so it needn't be nearer the real one than the gap without.", "The magnetic orders were compared without spin–orbit coupling, which is strong on Ir, and can change which is lowest.", "r²SCAN can choose the wrong magnetic order, or give one to a crystal that really has none."], "caution": "The crystal's structure or ground state is in some doubt; see the notes after the results.", "structure": {"cell": {"a": 9.67, "b": 6.435, "c": 6.057, "beta": 107.53}, "sites": [["Rb", "4i", 0.3834, 0, 0.1631], ["K", "4i", 0.195, 0, 0.5914], ["Ir", "2a", 0, 0, 0], ["O", "8j", 0.1124, 0.2098, 0.1994]], "relaxed_in": "r²SCAN", "starting_structure": "a calculated one, made by putting other elements into a structure from the Materials Project or the Crystallography Open Database and relaxing it with the learned potential PET-OMat"}, "values": {"sites": {"Ir": {"isomer_shift_mm_per_s": 1.83, "quadrupole_splitting_mm_per_s": 8.4, "Vzz_1e21_V_per_m2": 54.5, "asymmetry": 0.01, "Vzz_axis": "at 90° to its shortest bond (to O)", "contact_hyperfine_field_T": null}}}, "ground_state": {"method": "r²SCAN", "program": "dft", "energy_above_hull_meV_per_atom": 0, "magnetic_order": "antiferromagnetic"}, "notes_on_the_results": {"notes": ["The parameters are for atoms at rest. Velocities are for the γ ray of 73 keV. The splitting has the sign of eQVzz, for the ground level's tabulated quadrupole moment Q of +751 mb (Stone, IAEA, INDC(NDS)-0833, 2021).", "At Ir the calculation gives a contact hyperfine field of size 81.1 T.", "By Löwdin's projections in the DFT code, Ir's d orbitals hold 7.01 electrons, and dxy + dx²−y² − (dxz + dyz)/2 − dz² is −0.76, with z along the axis of Vzz. These counts move charge from anions to cations, so they compare only between sites with like neighbours, and to about 0.03 electron. A positive imbalance makes Vzz more positive, but uneven p orbitals, which aren't counted, often outweigh it.", "The isomer shift is against Ir metal, from the density at the nucleus by a straight line that is fitted to the measured shifts of 7 sites. So few sites make the known error itself unsure, and five of them are complex ions, which we calculated in salts of our own choice.", "The remaining notes are on the crystal's structure and ground state.", "Without a U, the gap in r²SCAN of a compound with moments on an open d shell can be several times too narrow."]}, "run_times": {"this_property": ["r²SCAN single point with electric field gradients (18 atoms, 120 k-points, spin-polarised): 2.2 min on 4 vCPUs (Intel Xeon).", "r²SCAN single point (18 atoms, 120 k-points, spin-polarised): 67 s on 16 vCPUs (Intel Xeon).", "Together these used 27 vCPU-minutes."]}}